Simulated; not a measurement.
{"stack_from_the_bottom_up": "Cu(111) | Ca-terminated CaSi(010)", "subject": "The electrical resistance and the adhesion of a clean, sharp join of two conductors, as at the floor of a via in a chip's wiring.", "series": ["Sharp joins with Cu(111) (what changes is the other conductor, and with it the match of the lattices)", "Sharp joins with Ca-terminated CaSi(010) (what changes is the other conductor, and with it the match of the lattices)"], "method": {"structure": "Plane-wave PAW r²SCAN in our DFT code, at 0 K, with a smooth cutoff centred on 450 eV and no spin–orbit coupling. The slab has 51 atoms and 34 Å², with vacuum beyond it and a dipole correction. Its crystals share one plane lattice, at which each bulk was relaxed along the normal. Each lead's outer planes keep that bulk's spacing, and the upper ones move as one block. The rest was relaxed with 24 k-points in the plane and 0.2 eV of Gaussian smearing, without spin.", "search": "The learned potentials PET-MAD-XS and PET-MAD proposed forms, in 945 relaxations and short anneals. Those varied each crystal's translation and twin, and the number of each lead's atoms at its face (by whole formula units), which come from or go to its bulk. The first, independent searches ended 0.00 and 0.05 J/m² over PET-MAD's lowest, and others went on from their forms, so a lower one may well exist. r²SCAN relaxed 8 forms, and the lowest that kept both leads' crystals whole is given. The faces, their terminations and orientation, and the repeat were chosen, and not searched. The interfaces were kept sharp, so mixing and reaction weren't tried.", "resistance": "Landauer transmission at zero bias between two semi-infinite perfect crystals, from plane-wave PAW DFT in our DFT code, in r²SCAN, PBEsol and LAK (the meta-GGA of Lebeda, Aschebrock and Kümmel), all on one structure. The junction's potential comes from a slab of 99 atoms, with about 15 Å or more of each crystal, k-points that span 57 Å or more, Fermi–Dirac occupations at 300 K and no search for lower electronic states. Each crystal's potential comes from a bulk run of its own. The plane waves fade out smoothly around 450 eV in r²SCAN, 360 eV in PBEsol and 570 eV in LAK. The conductance per area, G, is averaged over the electrons' energies at 300 K, with the atoms at rest, and is summed over 134 inequivalent k-points in r²SCAN, on a fixed mesh of 22×12. With G₁ and G₂ the perfect crystals' ballistic conductances, the specific resistance is 1/G − (1/G₁ + 1/G₂)/2, a formula that takes the arriving electrons' directions to be randomised. 1 fΩ m² is 10⁻¹⁵ Ω m².", "adhesion": "The work of adhesion parts two materials. A bare lead is left with a perfect, pure face, for which any atoms come from or go to its bulk. Each half keeps the stack's plane lattice, and was shaken and relaxed by r²SCAN, with no search for reconstructions. The energies are single points with 48 k-points and 0.15 eV of smearing, extrapolated to none, each with a search for lower electronic states, which tries other magnetic orders in r²SCAN only. PBEsol and RPBE use r²SCAN's structures, scaled evenly to their own mean volume of the two leads."}, "checks_and_errors": {"resistance": "This method missed its lab check. On sharp joins of 27 pairs of elemental metals, the main method differed from the resistances measured in cold, mostly sputtered multilayers by a factor of 1.8 on average, with 16 too high, and several off by over threefold. A magnet counted by a quarter of the sum of its two spins' resistances. Without the 4 pairs that mix most in those samples the mean factor was 1.6. Where two pairs' measurements differ by over 75%, it ordered them rightly 83% of the time. Through a layer of h-BN it was many orders of magnitude under the one measurement, whose transferred sheet may not have been in clean contact. We found no usable measurement for a conducting liner, a residue or a compound's join. As a second code, SIESTA with TBtrans repeated 88 of our smaller junctions in PBEsol, on the same structures and by the same formula. Of those, 53 had a liner or residue, and 81 were drawn at random. It gave no result on 2 more. It hadn't finished 2 more. Our DFT code's whole resistance differed from SIESTA's by a median 1.9%, and by at most 17%.", "adhesion": "Works of adhesion missed our lab check, on 12 similar pairs, nearly all with Cu. Clean cells at 0 K differed from the measurements, most of which were made hot, by 99% of their size on average (10 too high).", "our_tests_of_these_stacks": "In 12 stacks, longer leads with refined k-points moved the resistance by under 4%, but by 9% through graphene. In eight, denser k-points moved the work by under 1%. Relaxing 4 Å more of each lead moved the work by up to 3%, and the resistance by up to 4% in six joins and by 5, 9 and 21% through three crystalline films. In 12 joins drawn at random, a search of twice the effort from another seed found a form over 0.01 J/m² lower once, by 0.02 J/m². Another orientation can change both values far more. ", "limits": "A real join is often rough, mixed or contaminated. A small repeat has no widely spaced misfit dislocations, and fixes the crystals' orientation and strain."}, "layers_in_r²SCAN": {"lower Cu": {"crystal": "fcc", "surface_cells": 6, "principal_strains_in_the_plane_percent": [1.9, 1.4], "strain_along_the_normal_percent": -1.2}, "upper CaSi": {"crystal": "CrB type", "axes_of_its_indices_A": [4.5, 10.7, 3.9], "surface_cells": 2, "principal_strains_in_the_plane_percent": [-1.4, -1.8], "strain_along_the_normal_percent": 0.9, "least_angle_between_its_closest_rows_and_those_of_the_crystal_below_deg": 0}, "atoms_added_to_the_lower_and_the_upper_lead's_perfect_face": [-3, 0]}, "resistance": {"by_method": {"r²SCAN": {"specific_resistance_fOhm_m2": 7.22, "conductance_per_fOhm_m2": 0.09556, "perfect_crystal's_ballistic_conductance_per_fOhm_m2": {"lower Cu": 1.11, "upper CaSi": 0.179}, "percent_of_channels_reflected": {"lower Cu": 91.4, "upper CaSi": 46.5}, "percent_that_must_reflect_for_want_of_a_channel_at_the_same_wavevector_of_this_cell": {"lower Cu": 84.0, "upper CaSi": 1.0}, "change_in_the_resistance_on_every_other_k_point_percent": -4.4}, "PBEsol": {"specific_resistance_fOhm_m2": 5.21, "conductance_per_fOhm_m2": 0.1247, "perfect_crystal's_ballistic_conductance_per_fOhm_m2": {"lower Cu": 1.11, "upper CaSi": 0.212}, "percent_of_channels_reflected": {"lower Cu": 88.8, "upper CaSi": 41.2}, "percent_that_must_reflect_for_want_of_a_channel_at_the_same_wavevector_of_this_cell": {"lower Cu": 81.0, "upper CaSi": 2.0}, "change_in_the_resistance_on_every_other_k_point_percent": 0.3}, "LAK": {"specific_resistance_fOhm_m2": 8.55, "conductance_per_fOhm_m2": 0.08314, "perfect_crystal's_ballistic_conductance_per_fOhm_m2": {"lower Cu": 1.11, "upper CaSi": 0.165}, "percent_of_channels_reflected": {"lower Cu": 92.5, "upper CaSi": 49.7}, "percent_that_must_reflect_for_want_of_a_channel_at_the_same_wavevector_of_this_cell": {"lower Cu": 85.0, "upper CaSi": 0.0}, "change_in_the_resistance_on_every_other_k_point_percent": 4.0}}, "range_across_methods_as_percent_of_their_mean": 47.8, "what_it_adds_to_a_via_of_10_by_10_nm_in_r²SCAN_ohm": 72.2, "specific_resistance_if_the_join_scattered_every_electron_at_random_from_r²SCAN's_leads_fOhm_m2": 3.25}, "adhesion": {"lower Cu | upper CaSi": {"work_of_adhesion_J_m2": {"r²SCAN": 1.4, "PBEsol": 1.48, "RPBE": 1.0}, "work_functions_of_the_parted_faces_in_r²SCAN_eV": {"lower half": 4.78, "upper half": 1.86}}}, "other_low_forms": [{"r²SCAN_energy_over_the_given_form_J_m2": 0.014, "r²SCAN_specific_resistance_fOhm_m2": 8.18, "doubts": ["Some of these results are doubtful; see the notes after them."], "notes_on_the_results": {"doubts": ["In r²SCAN: a crystal has few channels. "]}}], "bonds_and_charges_in_r²SCAN": {"lower Cu | upper CaSi": {"spacing_of_the_two_first_layers_A": 1.33, "their_ranges_of_heights_A": [0.14, 0.0], "pairs_of_the_two_materials": {"Cu-Si": {"shortest_A": 2.28, "within_2.92_A": {"per_nm2": 8.7, "mean_A": 2.42}}, "Cu-Ca": {"shortest_A": 2.75, "within_3.32_A": {"per_nm2": 23.3, "mean_A": 2.95}}}, "atoms_at_the_interface": {"lower Cu": {"Cu": {"atoms": 3, "mean_bader_charge_e": -0.32}}, "upper CaSi": {"Ca": {"atoms": 2, "mean_bader_charge_e": 1.36}}}}, "the leads' deeper relaxed planes": {"lower Cu": {"Cu": {"atoms": 12, "mean_bader_charge_e": -0.02}}, "upper CaSi": {"Si": {"atoms": 4, "mean_bader_charge_e": -1.29}, "Ca": {"atoms": 4, "mean_bader_charge_e": 1.32}}}, "net_bader_charge_e_per_nm2": {"lower Cu": -3.6, "upper CaSi": 3.6}}, "notes": ["In r²SCAN and LAK: a crystal has few channels. "], "structure": {"about": "The relaxed slab. Its first 12 atoms and its next 12 are perfect crystal, which the lower and the upper lead continue.", "cell_A": [[4.4616, 0.0, 0.0], [0.0, 7.6935, 0.0], [0.0, 0.0, 38.0]], "atoms_A": [["Cu", 2.995, 5.129, 8.54], ["Cu", 0.765, 6.411, 8.54], ["Cu", 2.995, 0.0, 8.54], ["Cu", 0.765, 1.282, 8.54], ["Cu", 2.995, 2.564, 8.54], ["Cu", 0.765, 3.847, 8.54], ["Cu", 3.744, 6.411, 6.5], ["Cu", 1.514, 0.0, 6.5], ["Cu", 3.744, 1.282, 6.5], ["Cu", 1.514, 2.564, 6.5], ["Cu", 3.744, 3.847, 6.5], ["Cu", 1.514, 5.129, 6.5], ["Si", 3.057, 1.916, 23.625], ["Si", 3.057, 5.762, 23.625], ["Ca", 0.826, 3.839, 24.391], ["Ca", 0.826, 7.686, 24.391], ["Ca", 3.057, 1.916, 26.783], ["Ca", 3.057, 5.762, 26.783], ["Si", 0.826, 3.839, 27.549], ["Si", 0.826, 7.686, 27.549], ["Si", 0.826, 1.916, 29.023], ["Si", 0.826, 5.762, 29.023], ["Ca", 3.057, 3.839, 29.789], ["Ca", 3.057, 7.686, 29.789], ["Cu", 1.503, 2.567, 12.634], ["Cu", 3.701, 3.846, 12.708], ["Cu", 1.503, 5.126, 12.634], ["Cu", 3.696, 6.412, 12.628], ["Cu", 1.527, -0.001, 12.493], ["Cu", 3.696, 1.281, 12.628], ["Cu", 2.25, 3.846, 10.599], ["Cu", 0.01, 5.119, 10.589], ["Cu", 2.248, 6.387, 10.551], ["Cu", -0.004, 0.0, 10.559], ["Cu", 2.248, 1.306, 10.551], ["Cu", 0.01, 2.574, 10.589], ["Ca", 3.048, 2.019, 15.85], ["Ca", 3.048, 5.668, 15.851], ["Si", 0.819, 3.843, 16.896], ["Si", 0.817, -0.004, 16.673], ["Si", 0.823, 1.884, 18.26], ["Si", 0.823, 5.801, 18.261], ["Ca", 3.053, 3.842, 19.004], ["Ca", 3.053, -0.004, 18.943], ["Ca", 0.825, 1.908, 21.377], ["Ca", 0.825, 5.771, 21.378], ["Si", 3.056, 3.839, 22.159], ["Si", 3.056, -0.008, 22.159], ["Cu", 0.815, 6.523, 14.476], ["Cu", 0.829, 3.845, 14.617], ["Cu", 0.816, 1.169, 14.475]]}, "run_times": ["r²SCAN relaxation of a bulk crystal, in our DFT code (1 atoms): 5 s on 8 vCPUs (AMD EPYC).", "r²SCAN relaxation of a bulk crystal, in our DFT code (4 atoms): 14 s on 16 vCPUs (AMD EPYC).", "r²SCAN relaxation of the bulk crystals on their common plane lattice, in our DFT code (4 atoms): 34 s on 16 vCPUs (AMD EPYC).", "search for the stack's forms with the learned potentials PET-MAD-XS and PET-MAD, 4 runs (51 atoms): 245 to 617 s each on 16 vCPUs (AMD EPYC).", "r²SCAN relaxation of the stack, in our DFT code, 8 runs (51 to 54 atoms): 57 to 163 s each on 16 vCPUs (AMD EPYC, Intel Xeon).", "r²SCAN single point of a strained bulk crystal, in our DFT code (1 atoms): 38 s on 16 vCPUs (AMD EPYC).", "r²SCAN single point, in our DFT code, 4 runs (24 to 51 atoms): 240 to 526 s each on 16 vCPUs (AMD EPYC, Intel Xeon).", "r²SCAN relaxation of one of the parted halves, in our DFT code, 2 runs (24 to 30 atoms): 51 to 64 s each on 16 vCPUs (Intel Xeon).", "PBEsol relaxation of a bulk crystal, in our DFT code (1 atoms): 5 s on 8 vCPUs (AMD EPYC).", "PBEsol relaxation of a bulk crystal, in our DFT code (4 atoms): 18 s on 16 vCPUs (AMD EPYC).", "PBEsol single point, in our DFT code, 3 runs (24 to 51 atoms): 192 to 239 s each on 16 vCPUs (AMD EPYC, Intel Xeon).", "RPBE relaxation of a bulk crystal, in our DFT code (1 atoms): 5 s on 8 vCPUs (AMD EPYC).", "RPBE relaxation of a bulk crystal, in our DFT code (4 atoms): 21 s on 16 vCPUs (AMD EPYC).", "RPBE single point, in our DFT code, 3 runs (24 to 51 atoms): 87 to 795 s each on 16 vCPUs (AMD EPYC, Intel Xeon).", "PBEsol single point of a strained bulk crystal, in our DFT code (1 atoms): 32 s on 16 vCPUs (Intel Xeon).", "RPBE single point of a strained bulk crystal, in our DFT code (1 atoms): 22 s on 16 vCPUs (AMD EPYC).", "r²SCAN transmission in our DFT code, 2 runs (99 atoms): 53 to 59 s each on one H100.", "PBEsol transmission in our DFT code (99 atoms): 41 s on one H100.", "LAK transmission in our DFT code (99 atoms): 76 s on one H100."]}